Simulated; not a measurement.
{"formula": "Zn4(C2O4)(PO4)2·2H2O", "space_group": "P2_1/c", "property": "band gap", "method": {"name": "HSE06, without phonons or spin–orbit coupling, but for the values that name the coupling", "program": "dft", "known_error": "In our tests on crystals other than halides to which it gave 4 to 6 eV, HSE06 missed 14 measured band gaps by 0.4 eV on average, nearly always too narrow, and 28 edges of absorption by as much, either way."}, "notes": ["HSE06's band edges were sought on its k-mesh, at points where the ground state's bands lie at or near their edges, and where its own levels pointed to a narrower gap. So a place that symmetry doesn't fix is usually taken from those bands, and is only rough.", "Coordinates of k are in the reciprocal axes of the conventional cell."], "values": {"band_gap_eV": 5.31, "gap_type": "indirect", "valence_top_at": "Γ", "conduction_bottom_at": "zone-boundary point k = (0.5, 0.5, −0.5)", "least_direct_gap_eV": 5.38, "least_direct_gap_at": "near k = (0.13, 0.46, −0.05)", "band_gap_with_spin_orbit_eV": 5.31}, "structure": {"cell": {"a": 7.792, "b": 4.762, "c": 15.252, "beta": 114.76}, "sites": [["Zn", "4e", 0.0732, 0.0201, 0.368], ["Zn", "4e", 0.3944, 0.5259, 0.3047], ["H", "4e", 0.133, 0.7406, 0.526], ["H", "4e", 0.2883, 0.5243, 0.0396], ["C", "4e", 0.4337, 0.1252, 0.9931], ["P", "4e", 0.1911, 0.5255, 0.6945], ["O", "4e", 0.0366, 0.6398, 0.6003], ["O", "4e", 0.1573, 0.6597, 0.7789], ["O", "4e", 0.1887, 0.2026, 0.6951], ["O", "4e", 0.2068, 0.6668, 0.9946], ["O", "4e", 0.3371, 0.2043, 0.9077], ["O", "4e", 0.3865, 0.644, 0.71], ["O", "4e", 0.4331, 0.2333, 0.0679]], "relaxed_in": "r²SCAN+rVV10", "starting_structure": "a measured one from the Crystallography Open Database"}, "ground_state": {"method": "r²SCAN+rVV10", "program": "dft", "energy_above_hull_meV_per_atom": 24, "band_gap_eV": 3.86, "magnetic_order": "none"}, "notes_on_the_results": {"notes": ["Spin–orbit coupling doesn't change the gap in r²SCAN on this structure, and so is taken not to change HSE06's."]}, "run_times": {"this_property": ["HSE06 single point with band energies (52 atoms, 12 k-points, bands at 7 k-points): 67 s on 16 vCPUs (AMD EPYC).", "r²SCAN single point, 2 runs (52 atoms): 7 s (24 k-points) and 20 s (80 k-points) on 16 vCPUs (AMD EPYC).", "r²SCAN single point with band energies, 3 runs (52 atoms, 24 k-points): from 15 s (bands at 21 k-points) to 33 s (bands at 97 k-points) on 16 vCPUs (AMD EPYC), summing to 69 s.", "r²SCAN+SOC single point with band energies (52 atoms, 24 k-points, with a search for the band edges over many further k-points): 80 s on 16 vCPUs (AMD EPYC).", "Together these used 65 vCPU-minutes.", "Of these, the runs added for a study of the band edges with spin–orbit coupling (methods run: r²SCAN, r²SCAN+SOC) used 47 vCPU-minutes.", "A calculation may also rest on runs that weren't added for it."]}}